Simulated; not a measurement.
{"formula": "W6Fe7", "space_group": "R-3m", "property": "altermagnetism and spin splitting", "method": {"name": "r²SCAN", "program": "dft", "known_error": "Its classing of a given order agreed with a second analysis for all 137 antiferromagnets in our tests, so it is as sure as the calculated order and structure."}, "notes": ["In the calculated order, spins are parallel out to 4.22 Å, and opposed in all of the Fe2–Fe2 pairs at 4.72 Å and in none of the Fe1–Fe1 pairs at 4.78 Å. An element's sites are numbered as they come in the structure. The real crystal's pattern can be another.", "The values leave out spin–orbit coupling.", "The remaining notes are on the crystal's structure and ground state.", "r²SCAN puts the magnetic metals Cr, Fe and Co too low in energy beside many of their compounds, so one that has been made can seem unstable, most of all where that element is among its competing phases.", "r²SCAN can give a metal moments that are too large, or that the real one lacks, and can choose the wrong order."], "structure": {"cell": {"a": 4.777, "c": 26.122}, "sites": [["W", "6c", 0, 0, 0.1679], ["W", "6c", 0, 0, 0.3487], ["W", "6c", 0, 0, 0.4521], ["Fe", "3a", 0, 0, 0], ["Fe", "18h", 0.1656, 0.8344, 0.7429]], "relaxed_in": "r²SCAN", "starting_structure": "a calculated one from the Materials Project"}, "values": {"is_altermagnet": false, "largest_spin_moment_within_a_sphere_μB": 2.63}, "ground_state": {"method": "r²SCAN", "program": "dft", "energy_above_hull_meV_per_atom": 129, "magnetic_order": "antiferromagnetic"}, "notes_on_the_results": {"notes": ["It isn't an altermagnet, since a translation takes one spin's atoms to the other's, which makes the two spins' bands the same at every k-point. None of the orders that were searched is one."]}}